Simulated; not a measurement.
{"formula": "C25H24AgN8O3P", "space_group": "P1", "property": "spin–orbit splittings at the band edges", "method": {"name": "r²SCAN with spin–orbit coupling", "program": "dft", "known_error": "In our tests on 11 semiconductors with no atom heavier than tellurium, r²SCAN's split-off energies were typically 5% under the measured ones (in Carrier and Wei, arXiv:cond-mat/0403409), while its gaps are usually too narrow, and its spin splittings have had only one test against measurement (Sakano et al., arXiv:1205.3005)."}, "notes": ["The bands, and so the gap, were made self-consistent with spin–orbit coupling, with no atom moved.", "Coordinates of k are in the reciprocal axes of the conventional cell.", "The remaining notes are on the crystal's structure and ground state.", "r²SCAN+rVV10 puts Cu's and Ag's filled d levels too high, so such a compound's gap is typically 0.6 to 1.1 eV too narrow, and can close."], "values": {"r²SCAN_gap_without_the_coupling_eV": 3.6, "r²SCAN_gap_with_the_coupling_eV": 3.59, "valence_top_at": "near k = (0.25, −0.25, 0.33)", "conduction_bottom_at": "zone-boundary point k = (0, 0, 0.5)", "valence_spin_splitting_meV": 2, "conduction_spin_splitting_meV": 0, "conduction_spin_splitting_coefficient_α_eV_Å": "under 0.05"}, "structure": {"cell": {"a": 8.112, "b": 8.931, "c": 10.357, "alpha": 75.56, "beta": 67.96, "gamma": 66.97}, "sites": [["Ag", "1a", -0.0044, -0.0025, -0.0022], ["C", "1a", 0.0219, 0.7879, 0.4612], ["C", "1a", 0.036, 0.1905, 0.3606], ["C", "1a", 0.0507, 0.3324, 0.3808], ["C", "1a", 0.0782, 0.8417, 0.3175], ["C", "1a", 0.1398, 0.6488, 0.5181], ["C", "1a", 0.1786, 0.634, 0.8676], ["C", "1a", 0.255, 0.755, 0.2325], ["C", "1a", 0.315, 0.5624, 0.4326], ["C", "1a", 0.3586, 0.1437, 0.9766], ["C", "1a", 0.3474, 0.0055, 0.5491], ["C", "1a", 0.3727, 0.616, 0.2898], ["C", "1a", 0.3788, 0.7528, 0.8142], ["C", "1a", 0.4369, 0.2122, 0.0425], ["C", "1a", 0.4312, 0.1058, 0.5654], ["C", "1a", 0.4337, 0.9146, 0.4358], ["C", "1a", 0.6026, 0.1138, 0.4691], ["C", "1a", 0.6038, 0.9236, 0.3385], ["C", "1a", 0.6471, 0.5532, 0.6591], ["C", "1a", 0.6902, 0.0222, 0.3558], ["C", "1a", 0.8073, 0.1316, 0.7449], ["C", "1a", 0.8446, 0.3296, 0.7954], ["C", "1a", 0.8813, 0.3457, 0.1874], ["C", "1a", 0.8919, 0.4882, 0.2098], ["C", "1a", 0.952, 0.1959, 0.2636], ["C", "1a", 0.9779, 0.4814, 0.3061], ["P", "1a", 0.923, 0.0158, 0.2355], ["O", "1a", 0.6763, 0.6232, 0.9706], ["O", "1a", 0.7288, 0.837, 0.9886], ["O", "1a", 0.7701, 0.7816, 0.7832], ["N", "1a", 0.2007, 0.7691, 0.8874], ["N", "1a", 0.2951, 0.0879, 0.9252], ["N", "1a", 0.3304, 0.5373, 0.7855], ["N", "1a", 0.4573, 0.6154, 0.7526], ["N", "1a", 0.724, 0.7479, 0.9149], ["N", "1a", 0.7149, 0.2609, 0.6752], ["N", "1a", 0.7401, 0.3864, 0.7081], ["N", "1a", 0.8899, 0.1681, 0.8207], ["H", "1a", 0.0495, 0.606, 0.9161], ["H", "1a", 0.0902, 0.0753, 0.4205], ["H", "1a", 0.0944, 0.6094, 0.6296], ["H", "1a", 0.1194, 0.3262, 0.4548], ["H", "1a", 0.2139, 0.9989, 0.6244], ["H", "1a", 0.3006, 0.7944, 0.1208], ["H", "1a", 0.3373, 0.2456, 0.1449], ["H", "1a", 0.3659, 0.1755, 0.6543], ["H", "1a", 0.4061, 0.4538, 0.4776], ["H", "1a", 0.3677, 0.8376, 0.4222], ["H", "1a", 0.4642, 0.3215, 0.9767], ["H", "1a", 0.4524, 0.8354, 0.8027], ["H", "1a", 0.5089, 0.5515, 0.2216], ["H", "1a", 0.5683, 0.1211, 0.0559], ["H", "1a", 0.6432, 0.5548, 0.5547], ["H", "1a", 0.6685, 0.1896, 0.4848], ["H", "1a", 0.6683, 0.8552, 0.2485], ["H", "1a", 0.7232, 0.631, 0.6578], ["H", "1a", 0.8167, 0.3514, 0.1106], ["H", "1a", 0.8133, 0.0083, 0.7447], ["H", "1a", 0.8329, 0.604, 0.1518], ["H", "1a", 0.877, 0.4086, 0.8391], ["H", "1a", 0.8853, 0.853, 0.5291], ["H", "1a", 0.9891, 0.5919, 0.3221]], "relaxed_in": "r²SCAN+rVV10", "starting_structure": "a measured one from the Crystallography Open Database"}, "ground_state": {"method": "r²SCAN+rVV10", "program": "dft", "energy_above_hull_meV_per_atom": 346, "magnetic_order": "none"}, "notes_on_the_results": {"notes": ["Without the coupling, neither edge is a threefold level that lies clear of the other bands, so no split-off energy is given.", "Spins at the valence edge: the band's two branches lie 2.1 meV apart. The edge is a valley away from the k-points at which time reversal makes them meet, so it has no linear coefficient.", "Spins at the conduction edge: the band's two branches lie within 1 meV of each other. Near the zone-boundary point k = (0, 0, 0.5) they have no splitting that is linear in k, or one with a coefficient under 0.05 eV Å. The fit gives about 0.008, which is too small to be resolved here.", "The remaining notes are on the crystal's structure and ground state.", "Its volume ends 5% smaller than in the measured structure from which it began. The calculation leaves out thermal and zero-point expansion."]}, "run_times": {"this_property": ["r²SCAN single point, 2 runs (62 atoms): 19 s (18 k-points) and 50 s (80 k-points) on 16 vCPUs (AMD EPYC).", "r²SCAN single point with band energies, 2 runs (62 atoms, 18 k-points): 49 s (bands at 61 k-points) and 56 s (bands at 69 k-points) on 16 vCPUs (AMD EPYC).", "r²SCAN+SOC single point with band energies (62 atoms, 18 k-points, with a search for the band edges over many further k-points): 3.0 min on 16 vCPUs (AMD EPYC).", "Together these used 95 vCPU-minutes."]}}